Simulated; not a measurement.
{"formula": "YHf2Ru3", "space_group": "P4/mmm", "property": "Bader charges", "method": {"name": "r²SCAN, with Bader's analysis of the density", "program": "our DFT code", "known_error": "In our tests on over 100 crystals, our DFT code's and VASP's mean charges of an element differed by 0.01 e in the median, and by about 0.3 e at most, in perchlorates, where our DFT code's match a calculation with all the electrons."}, "notes": ["Sites are numbered by element in the order of the structure's list, and are given only where an element's atoms differ by 0.05 e or more.", "A Bader charge is not an oxidation state: in a salt it's usually smaller, and in an alloy it also counts how the atoms share the space.", "Our own script averages the atoms' charges, and gives any maximum of the density on a bond between two like atoms of a non-metal or metalloid to those atoms.", "Electrons between the atoms, as in an electride, count as an atom's unless the density has a maximum there.", "The values leave out spin–orbit coupling."], "structure": {"cell": {"a": 3.266, "c": 9.955}, "sites": [["Y", "1a", 0, 0, 0], ["Hf", "2g", 0, 0, 0.3365], ["Ru", "1d", 0.5, 0.5, 0.5], ["Ru", "2h", 0.5, 0.5, 0.1849]], "relaxed_in": "r²SCAN", "starting_structure": "a calculated one from the Alexandria database"}, "values": {"mean_charges_e": {"Y": 1.51, "Hf": 1.58, "Ru": -1.55}, "charges_of_unlike_sites_e": {"Ru1": -1.48, "Ru2": -1.59}, "mean_basin_volumes_Å3": {"Y": 14.1, "Hf": 13.0, "Ru": 22.1}}, "ground_state": {"method": "r²SCAN", "program": "our DFT code", "energy_above_hull_meV_per_atom": 0, "magnetic_order": "none"}, "run_times": {"this_property": ["Our DFT code, r²SCAN single point with Bader charges (6 atoms, 864 k-points): 19 s on 4 vCPUs (AMD EPYC)."]}}